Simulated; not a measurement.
{"formula": "Mg3In", "space_group": "P6_3/mmc", "property": "surface energy and work function", "of": {"face": "(1 0 -1 0)", "termination": "2 Mg, with MgIn at 0.91 Å beneath it as cut"}, "method": {"name": "r²SCAN on a slab", "program": "dft", "known_error": "In our r²SCAN tests, work functions were 0.2 eV too low on average and up to 0.7 (37 faces of 16 crystals), and five elements' mean surface energies within 21% of measurement; compounds' are untested."}, "notes": ["The surface stress is rough: in our test on one face of a metal, it went from 0.8 to 1.9 N/m with the mesh and the thickness.", "The cut breaks 24.6 Mg–Mg (3.16 Å) and 12.3 Mg–In (3.15 Å) bonds per nm², for the two new faces together.", "The slab is bare and stoichiometric. A learned potential (PET-OMat) chose its cut and starting positions, from which r²SCAN relaxed it. A reconstruction may have been missed, and no other thickness was tried."], "values": {"surface_energy_J_per_m2": 0.63, "work_function_eV": 3.72, "tensile_surface_stress_averaged_over_directions_N_per_m": 1.2, "outer_atoms_move_out_from_slab_middle_A": {"Mg": -0.01}}, "structure": {"cell": {"a": 6.3, "c": 5.172}, "sites": [["Mg", "6h", 0.8329, 0.6658, 0.25], ["In", "2c", "1/3", "2/3", 0.25]], "relaxed_in": "r²SCAN", "starting_structure": "a calculated one from the Materials Project", "slab": {"atoms": 24, "thickness_A": 16.4, "surface_cell": {"a": 5.17, "b": 6.3, "gamma": 90.0}}}, "ground_state": {"method": "r²SCAN", "program": "dft", "energy_above_hull_meV_per_atom": 0, "magnetic_order": "none"}, "notes_on_the_results": {"notes": ["Another cut of this face gives 0.61 J/m²."]}, "run_times": {"this_property": ["The learned potential PET-OMat, first guess at the structure, which DFT may not use (8 atoms): 7 s on 4 vCPUs (AMD EPYC).", "The learned potential PET-OMat, screening and relaxations of candidate slabs, 3 runs (at most 112 atoms): from 39 s (1 face) to 2.1 min (12 faces) on 16 vCPUs (Intel Xeon), summing to 3.5 min.", "r²SCAN relaxation in a fixed cell, 5 runs (24 atoms, cell with vacuum): from 13 s to 23 s (both of those: 36 k-points, 4 steps) on 16 vCPUs (AMD EPYC), summing to 94 s.", "r²SCAN single point, 5 runs (24 atoms, cell with vacuum): from 11 s to 26 s (both of those: 81 k-points) on 16 vCPUs (AMD EPYC), summing to 99 s.", "r²SCAN single point, 3 runs (8 atoms): from 17 s (1,053 k-points) to 52 s (1,188 k-points) on 4 vCPUs (AMD EPYC), summing to 1.8 min.", "Together these used 1.9 vCPU-hours.", "These runs were for 5 cuts of its faces together."]}}